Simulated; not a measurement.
{"formula": "Ca4MgPd3", "space_group": "I4/mcm", "property": "Bader charges", "method": {"name": "r²SCAN, with Bader's analysis of the density", "program": "our DFT code", "known_error": "In our tests on over 100 crystals, our DFT code's and VASP's mean charges of an element differed by 0.01 e in the median, and by about 0.3 e at most, in perchlorates, where our DFT code's match a calculation with all the electrons."}, "notes": ["Sites are numbered by element in the order of the structure's list, and are given only where an element's atoms differ by 0.05 e or more.", "A Bader charge is not an oxidation state: in a salt it's usually smaller, and in an alloy it also counts how the atoms share the space.", "Our own script averages the atoms' charges, and gives any maximum of the density on a bond between two like atoms of a non-metal or metalloid to those atoms.", "Electrons between the atoms, as in an electride, count as an atom's unless the density has a maximum there."], "values": {"mean_charges_e": {"Ca": 1.28, "Mg": 1.33, "Pd": -2.16}, "charges_of_unlike_sites_e": {"Pd1": -1.62, "Pd2": -2.42}, "mean_basin_volumes_Å3": {"Ca": 15.2, "Mg": 8.9, "Pd": 39.1}}, "structure": {"cell": {"a": 11.336, "c": 5.82}, "sites": [["Ca", "16k", 0.0826, 0.2176, 0], ["Mg", "4b", 0, 0.5, 0.25], ["Pd", "4a", 0, 0, 0.25], ["Pd", "8h", 0.1486, 0.6486, 0]], "relaxed_in": "r²SCAN", "starting_structure": "a calculated one from the Alexandria database"}, "ground_state": {"method": "r²SCAN", "program": "our DFT code", "energy_above_hull_meV_per_atom": 31, "magnetic_order": "none"}, "run_times": {"this_property": ["Our DFT code, r²SCAN single point with Bader charges (16 atoms, 320 k-points): 16 s on 16 vCPUs (AMD EPYC)."]}}